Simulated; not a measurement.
{"material": "amorphous Si₆₄Y₃₆ oxide", "family": "silicate, aluminate and oxynitride glasses", "design": {"Al": 0, "Mg": 0, "Sr": 0, "La": 0, "Y": 36, "Sc": 0, "Ta": 0, "Ti": 0, "nitrogen": 0}, "nominal_atomic_percent": {"Si": 22.7, "Y": 12.77, "O": 64.54}, "method": "A learned potential (a NEP fitted to r²SCAN) cooled 16 melts of about 401 atoms from 3912 K at 7 K/ps in LAMMPS. Anions were kept from pairing in the melts, and any percentage of N in the name is of the anions. The densities and neighbours are the potential's, at 300 K, over the 16 that stayed amorphous. The mean coordination counts the anions around a cation, which lie within 2.1 Å of Si and 3 Å of Y. The neighbours are counted in the same way. The rest are means over small cells, which the potential quenched faster. r²SCAN in the DFT code relaxed the atoms without spin, in a cell whose volume the potential had set, and HSE06 was run on the result. A gap lies between a cell's highest filled and lowest empty levels at Γ, so tail and defect states count. The formation energy is from the elements' crystals and O₂ and N₂ molecules, with no correction. The quench is many orders of magnitude faster than any real melt's, and the glass has no hydrogen or pores, so a deposited film may be denser or lighter. This composition may crystallise or unmix when it is really melted.", "check_against_measurements": {"summary": "This method's density was compared with 56 measurements on bulk silicate, aluminate and oxynitride glasses, of which 23 were new after the potential's last refit. It was 4% low on average and 11% low at worst, in the only glass with Ta, and a change between two glasses was off by 3.7% (root mean square). Only one glass had Ti, and every one with nitrogen also had Mg, Sr, Sc, Y or La. The number density is the same quantity over the known mean mass, so it has the same errors. No deposited film was compared, and nor was any gap, formation energy or coordination number.", "properties": {"density": {"bar": "met", "least_change_taken_as_resolved": "8%"}, "number density": {"bar": "met", "least_change_taken_as_resolved": "8%"}}}, "density_g_per_cm3": {"mean": 3.29, "standard_error": 0.011}, "atoms_per_nm3": {"mean": 70.625, "standard_error": 0.191}, "mean_coordination": {"mean": 4.884, "standard_error": 0.009}, "formation_energy_ev_per_atom": {"mean": -3.218, "standard_error": 0.003}, "r2scan_gap_ev": {"mean": 4.828, "standard_error": 0.055}, "hse06_gap_ev": {"mean": 5.918, "standard_error": 0.06}, "each_glass_density_g_per_cm3": [3.236, 3.347, 3.204, 3.32, 3.275, 3.338, 3.297, 3.272, 3.341, 3.274, 3.283, 3.336, 3.265, 3.332, 3.242, 3.281], "neighbours": {"Si": {"O": {"number": 4.005, "distance_angstrom": 1.632}}, "Y": {"O": {"number": 6.446, "distance_angstrom": 2.364}}}, "small_cells": {"asked": 6, "relaxed": 6, "with_hse06": 6, "whose_relaxation_ended_early": 0, "with_crystalline_order": 0}, "run_times": ["a learned potential's quench at 7 K/ps in LAMMPS, 4 melts to a run, 4 runs (398 to 403 atoms): 4,056 to 4,305 s each on 4 vCPUs (AMD EPYC).", "a learned potential's quench of 6 small cells in LAMMPS (79 atoms): 185 s on 4 vCPUs (AMD EPYC).", "r²SCAN relaxation, 6 runs (79 atoms): 22 to 35 s each on 16 vCPUs (AMD EPYC).", "r²SCAN single point, 6 runs (79 atoms): 5 to 9 s each on 16 vCPUs (AMD EPYC, Intel Xeon).", "HSE06 single point, 6 runs (79 atoms): 10 to 32 s each on 16 vCPUs (AMD EPYC, Intel Xeon)."]}